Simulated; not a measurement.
{"formula": "Ag3SbSe4", "space_group": "Pmn2_1", "property": "lattice thermal conductivity", "of": {"temperature_K": 300}, "method": {"name": "the phonons' Boltzmann equation by relaxation times, with three-phonon and isotope scattering, and wave-like tunnelling between branches, on forces from r²SCAN+rVV10", "program": "The DFT code and phono3py 4.13, with our own scripts for the force constants", "known_error": "In our tests near 300 K, some in PBEsol, crystals that were too anharmonic for this method or had imaginary modes came out at 0.3 to 4 times the measured value."}, "notes": ["The crystal is taken as perfectly ordered, and any mixing of its elements on one kind of site, as in a solid solution, would usually lower the conductivity, and greatly if their masses differ widely.", "An element's sites are numbered in the order in which the structure lists them.", "Wavevectors q are in the reciprocal axes of the conventional cell.", "The values leave out spin–orbit coupling.", "The remaining notes are on the crystal's structure and ground state.", "r²SCAN+rVV10 puts Cu's and Ag's filled d levels too high, so such a compound's gap is typically 0.6 to 1.1 eV too narrow, and can close."], "caution": "Some of these results are doubtful; see the notes after them.", "structure": {"cell": {"a": 8.137, "b": 7.531, "c": 6.805}, "sites": [["Ag", "2a", 0, 0.1641, 0], ["Ag", "4b", 0.203, 0.2804, 0.3669], ["Sb", "2a", 0, 0.8039, 0.3981], ["Se", "2a", 0, 0.0964, 0.5783], ["Se", "2a", 0, 0.8192, 0.0285], ["Se", "4b", 0.2454, 0.6238, 0.5025]], "relaxed_in": "r²SCAN+rVV10", "starting_structure": "a guess, made by putting other elements into another crystal's structure, and relaxing or resizing it with learned potentials"}, "values": {"conductivity_W_per_m_K": null}, "ground_state": {"method": "r²SCAN+rVV10", "program": "dft", "energy_above_hull_meV_per_atom": 46, "magnetic_order": "none"}, "notes_on_the_results": {"notes": ["The conductivity isn't settled, since the fitted force constants give imaginary phonons, among them a long sound wave of 2i cm⁻¹ at q = (0, 1/12, 0) (in the Brillouin zone of Pmn2_1), moving the atoms mostly along a, with 43% of its kinetic energy on Se (25% on Se3), 42% on Ag (24% on Ag2 and 18% on Ag1) and 15% on Sb, which may be the fit's error or a real instability.", "With the imaginary modes simply left out, phono3py gives 0.22 W/(m K) at 300 K, as a mean over directions, with principal values from 0.21 to 0.24. That is by relaxation times and tunnelling, and without four-phonon scattering. It may be far off, and counts as no value. In our test in DFT, five real crystals with modes of up to 110i cm⁻¹ came out at 0.3 to 1.9 times their measured conductivities.", "In its harmonic spectrum, by frozen waves, a mode at Γ or on the zone's boundary is too soft, beside the calculation's noise, to be sure of its frequency or that it's real.", "The remaining notes are on the crystal's structure and ground state.", "The crystal's relaxation moved far from the starting structure.", "The ground state's band edges weren't searched for again with spin–orbit coupling, so its gap with that may be too wide."]}, "run_times": {"this_property": ["Drawing of randomly displaced supercells: 2 s on 4 vCPUs (AMD EPYC).", "r²SCAN+rVV10 single point, 90 runs: from 44 s (48 atoms, 18 k-points) to 4.5 min (80 atoms, 12 k-points) on 16 vCPUs, summing to 2.6 h.", "r²SCAN DFPT permittivity and Born charges with their ground state (16 atoms, 96 k-points, further k-points of its own for the field's response): 2.5 min on 16 vCPUs (AMD EPYC).", "phono3py, harmonic phonons, after a fit of force constants to given forces (16 atoms, 441 q-points): 90 s on 16 vCPUs (AMD EPYC).", "phono3py, phonon Boltzmann transport by relaxation times with three-phonon scattering, after a fit of force constants to given forces (16 atoms, 441 q-points): 2.8 min on 16 vCPUs (AMD EPYC).", "Together these used 44 vCPU-hours."]}}